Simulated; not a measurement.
{"formula": "NaZnRhF6", "space_group": "P-31c", "property": "relaxed structure and formation energy", "method": {"name": "r²SCAN", "program": "dft", "known_error": "On oxides and halides in our tests, it missed measured formation enthalpies by 0.07 eV per atom and volumes by 1% on average. Its competing phases and elements may have used any of our builds. Put on one zero, their energies agreed within 0.13 meV per atom in nine of ten, but about one magnetic run in fifty ended in another state."}, "notes": ["A learned potential took the relaxation's first steps, and DFT finished it. No distortion of lower symmetry was looked for, except any that an order of spins or orbitals brings, so the crystal may be unstable against one.", "The hull is built from a list of measured and predicted phases of these elements, in the same method. Most of those were relaxed by a learned potential and then loosely by DFT, which in a few left the potential's cell as it was.", "In our tests the cohesive energies of 22 transition metals missed by 0.4 eV per atom on average, and a compound carries its elements' errors in proportion.", "The formation energy is relative to bcc Na, hcp Zn, fcc Rh and F₂ molecules.", "Our list of phases has no other structure of this formula, so none was compared.", "In our tests on compounds of Rh, Ir, Pd, Pt or Au with oxygen or a halogen, the gap in r²SCAN was typically 30 to 50% narrower than HSE06's, which may itself be too wide."], "values": {"formation_energy_eV_per_atom": -2.359, "energy_above_hull_meV_per_atom": 0, "cohesive_energy_eV_per_atom": 3.83, "band_gap_eV": 2.79, "gap_is_direct": true, "least_direct_gap_eV": 2.79, "density_g_per_cm3": 4.36, "volume_Å3_per_atom": 12.91, "magnetic_order": "none", "dimensions_of_bonding": 3, "is_polar": false, "nearest_neighbours_Å": {"Rh–F": 1.99, "Zn–F": 2.04, "Na–F": 2.3}, "neighbours": {"Na": "6 F at 2.30 Å [NaF₆ octahedron]", "Zn": "6 F at 2.04 Å [ZnF₆ octahedron, angles 80 to 95°]", "Rh": "6 F at 1.99 Å [RhF₆ octahedron, angles 83 to 94°]", "F": "1 Rh at 1.99 Å, 1 Zn at 2.04 Å (Rh–F–Zn 99°) and 1 Na at 2.30 Å"}, "shortest_distances_of_other_pairs_Å": {"Zn–Rh": 3.05, "Na–Zn": 3.88, "Na–Rh": 3.88}, "lowest_mixture_of_other_formulas": [{"formula": "NaRhF4", "space_group": "P2_1/c", "share_of_atoms": 0.667, "formation_energy_eV_per_atom": -2.243, "structure_is_by_analogy": true}, {"formula": "ZnF2", "space_group": "P4_2/mnm", "share_of_atoms": 0.333, "formation_energy_eV_per_atom": -2.591, "structure_is_from": "the Materials Project"}], "energy_above_that_mixture_meV_per_atom": 0}, "structure": {"cell": {"a": 5.289, "c": 9.59}, "sites": [["Na", "2b", 0, 0, 0], ["Zn", "2c", "1/3", "2/3", 0.25], ["Rh", "2d", "2/3", "1/3", 0.25], ["F", "12i", 0.0077, 0.3582, 0.6394]], "relaxed_in": "r²SCAN", "before_relaxation": {"source": "a calculated one from the Alexandria database", "space_group": "P-31c", "cell": {"a": 5.401, "c": 9.76}, "sites": [["Na", "2b", 0, 0, 0], ["Zn", "2c", "1/3", "2/3", 0.25], ["Rh", "2d", "2/3", "1/3", 0.25], ["F", "12i", 0.0088, 0.3598, 0.6401]]}}, "notes_on_the_results": {"notes": ["Through its 6 F, Na shares corners with 6 Zn and 6 Rh. Through its 6 F, Zn shares edges with 3 Rh, and corners with 6 Na. Through its 6 F, Rh shares edges with 3 Zn, and corners with 6 Na.", "The relaxed crystal is itself among the listed phases, one from Alexandria.", "No moments survive from a start with parallel spins.", "The band gap is direct, at a point near k = (0.46, 0.04, 0.27). The conduction bands are as low at a point near k = (0.43, 0.14, 0.25), to within 0.01 eV. Here k is in the reciprocal axes of the conventional cell."]}, "run_times": {"relaxation_and_ground_state": ["The learned potential PET-MAD, first guess at the structure, which DFT may not use (18 atoms): 12 s on 4 vCPUs (Intel Xeon).", "r²SCAN single point, 2 runs (18 atoms): 15 s (48 k-points, spin-polarised) and 17 s (196 k-points) on 4 vCPUs (Intel Xeon).", "r²SCAN relaxation (18 atoms, 48 k-points, 7 steps): 20 s on 4 vCPUs (Intel Xeon).", "r²SCAN single point with band energies (18 atoms, 48 k-points, bands at 53 k-points): 9 s on 16 vCPUs (Intel Xeon).", "r²SCAN single point with band energies (18 atoms, 48 k-points, bands at 37 k-points): 25 s on 4 vCPUs (Intel Xeon).", "Together these used 8.3 vCPU-minutes."]}}